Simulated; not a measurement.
{"defect": "a dangling bond on Si, backed by two C and one N", "passivant": "P in place of the Si", "place": "0.7 Å into the 4H-SiC from interface 2, 4H-SiC(11-20) under nitrided SiO₂", "stack": "nitrided SiO₂ on 4H-SiC(11-20)", "series": ["one dangling bond's passivants (at H164, a dangling bond on Si, backed by two C and one N) in a stack of nitrided SiO₂ on 4H-SiC(11-20), by the passivant", "P in place of the Si on the dangling bonds in a stack of nitrided SiO₂ on 4H-SiC(11-20)"], "model": "The clean cell has 251 atoms and is 10.7 × 10.1 Å in the plane. It repeats 15 Å of 4H-SiC and 12 Å of amorphous SiO₂, with no vacuum. In the plane the 4H-SiC has r²SCAN's lattice constant (a = 3.078 Å). The film is one small, fully bonded network of about 2.3 g/cm³, which stands in for the glass. Each face has seven Si–O and one C–Si bonds to the film, with six threefold N atoms in place of C. The cell is one of 48 networks that were annealed by switching bonds under a model of springs, with four H atoms on chosen sorts of site. The learned potential PET-MAD relaxed the lowest, and r²SCAN chose among eight for a low energy, a clean gap, a small field in the channel and a usual density. The cell was aged until 47 anneals and pushes with PET-MAD proposed nothing that r²SCAN put 0.01 eV lower. r²SCAN then relaxed its atoms and its period. A real interface has many local structures, and this is only one.", "method": "Plane-wave PAW DFT in our DFT code, with waves that fade out about a cutoff of 510 eV and end at 561, the one k-point (¼, ¼, ¼) and 0.01 eV of Gaussian smearing. The meta-GGA r²SCAN and the screened hybrid HSE06 each relaxed all the atoms, at a fixed lattice. The learned potential PET-MAD, which knows no charge, relaxed 12 starts of the bare defect and 16 with the passivant, and proposed their forms. Rough neutral single points, and then the relaxed states' orbitals, suggested which charges could be stable with the Fermi level between about -1.6 and 4.7 eV on HSE06's scale below. No charge past ±4 was tried, nor past ±2 in a cell that differs from the clean one only by an O atom or an added H. r²SCAN relaxed the likeliest forms, and any that were built by rule, with the charge +1, 0 or −1 when bare and +2, +1, 0, −1 or −2 with the passivant. HSE06 relaxed the lowest of them, and further starts. Each charge's lowest state was then solved again with a free spin and a search for lower electronic states. A charge counts only if it stays at the defect, and its periodic images are removed by this study's own solution of Komsa and Pasquarello's model for layered dielectrics. The single points are only of the charges that HSE06 holds. So small a cell can't show a shallow level. A layer's band edges are calculated apart, in the same functional on a k-mesh, and lined up by the potential at its inner atoms. They are the bulk material's, and lack a thin layer's confinement, though a monolayer's are those of the lone sheet. A crystal's have r²SCAN's shift from spin–orbit coupling, which nothing else has, and a glass's lie in the tails of its bands. No energy has vibrations or temperature.", "known_errors": "Against 10 measured activation energies of H₂'s reaction with dangling bonds and of the H's loss, with zero-point terms, HSE06 was 0.35 eV off on average (16% of their size). That missed our marks, but beat predicting no change between like cases. The others' mean misses were: HISS 0.36 eV (17%), r²SCAN 0.39 eV (18%). At the Si and Ge of a channel, its barriers counted from H₂ in the gas were on average 0.33 eV too low (21%), and its energies to free an H atom 0.48 eV too high (18%). Some of the measured barriers count from H₂ dissolved in the oxide, which could move that first error by 0.1 eV (6%) either way. Those are all in Si, SiGe, SiC or SiO₂, and no other material's, passivant's or step's energy was checked. r²SCAN's anharmonic X–H stretches were on average 2.6% from 12 measured ones, some of them on free surfaces. That failed our check, as it did no better between like cases than predicting no change. Against 10 measured levels of dangling bonds at Si and SiC under SiO₂, HSE06 was 0.58 eV off on average (28% of the gap). That failed our check, as it did no better between like cases than predicting no change. On Si its +1/0 levels were on average 0.31 eV too low (28%), and its 0/−1 levels 0.13 eV too high (12%). On SiC those of a C adatom over a second-layer C, which may not be the measured centre, were 2.01 eV too high (62%). On the hollow site, which was tried afterwards, its +1/0 level was 0.43 eV too low (13%), and its 0/−1 level 0.92 eV too high (28%). Against 46 measured levels of main-group defects in bulk crystals, placed in the middle of such stacks' channels, HSE06 gave a value for 43, and was 0.13 eV off on average (7% of the gap). That missed our marks, but beat predicting no change between like cases. Against 24 measured levels of transition metals placed likewise, HSE06 was 0.18 eV off on average (13% of the gap). That passed our check. Against 9 measured levels in insulators, which are less surely assigned, HSE06 gave a value for 7, and was 0.54 eV off on average (8% of the insulator's calculated gap), mostly too low. That missed our marks, but beat predicting no change between like cases. Against 36 measured valence offsets at insulators, HSE06 was 0.73 eV off on average (36% of their size), mostly too low. That missed our marks, but beat predicting no change between like cases. HSE06's isotropic hyperfine couplings were a median of 22% from 9 measured ones. That missed our marks, but beat predicting no change between like cases. A 4×4 k-mesh moved r²SCAN's formation energies of seven defects by up to 0.03 eV (about 1%) in a stack on Si that is 12 Å wide, and a Si vacancy's by 0.18 eV (about 5%) in one of 11 Å. The search for forms had one round unless the method says two, and it can miss a lower one, above all in a glass. After one round, a harder search put some charge over 0.1 eV lower in r²SCAN in 18 of 70 random defects, by 0.55 eV on average (19% of those formation energies) and up to 1.3. After two, a third round did so in 8 of 50 others, by 0.47 eV on average (23% of those formation energies) and up to 1.0. A state with fewer than two unpaired electrons had our DFT code's light search for lower electronic states, and its standard one lowered none of 180 such states. In 139 defects, VASP's r²SCAN levels on the same structures differed by 0.02 eV on average (0.8% of the first layer's HSE06 gap). In 73 cases drawn at random, a wider search from another seed found a passivated form over 0.1 eV lower in r²SCAN for 21, by up to 3.44 eV (74% of its binding energy). In 69 cases, VASP's r²SCAN binding energy on the same structures differed by 0.03 eV on average (0.5%).", "notes": ["With the passivant: At a level outside the gap of 4H-SiC, one of the two charges would in time give its carrier to those bands. It stays at the defect here, since this thin cell's gap is wider or its own atoms hold it."], "conventions": "Edges, levels and orbitals count from each functional's own valence edge of 4H-SiC, where that layer comes nearest to the bare defect. A built-in field makes that edge vary with depth, which moves any energy that changes the charge. A binding energy is what it takes to remove the passivant, and a reaction energy is negative where passivation gives energy off. A solid element has its r²SCAN structure, a dense k-mesh, and no spin unless it's Cr, Mn, Fe, Co or Ni. An energy at an edge or at mid-gap has the Fermi level there in 4H-SiC, and each defect in its lowest held charge. Atoms keep their numbers in the clean stack, added ones follow those, and z runs across the layers. Each near atom is at its periodic image nearest the defect, so a bond may cross the cell's edge. An IAO charge is an atom's charge in our DFT code's intrinsic atomic orbitals.", "band_edges_eV": {"HSE06": {"4H-SiC": {"valence": 0.0, "conduction": 3.13}, "amorphous SiO₂": {"valence": -2.6, "conduction": 4.88}}, "HISS": {"4H-SiC": {"valence": 0.0, "conduction": 3.67}, "amorphous SiO₂": {"valence": -2.97, "conduction": 5.57}}, "TASK": {"4H-SiC": {"valence": 0.0, "conduction": 2.96}, "amorphous SiO₂": {"valence": -2.42, "conduction": 6.07}}, "r²SCAN": {"4H-SiC": {"valence": 0.0, "conduction": 2.6}, "amorphous SiO₂": {"valence": -2.16, "conduction": 4.2}}, "G₀W₀ from HSE06, in the bulk crystal, on HSE06's scale, with no like correction to the defect's levels": {"known_error": "G₀W₀'s edges aren't shown to be better than the hybrids'. It has no vertex terms or vibrations, its gap of Si is 1.41 eV, or 26% over the 1.12 measured at room temperature, and a start from r²SCAN made seven crystals' gaps 6 to 15% narrower.", "4H-SiC": {"valence": -0.68, "conduction": 3.01}}}, "reaction_energy_at_mid-gap_eV": {"exchanging atoms with black P and Si": {"HSE06": 0.04, "HISS": 0.1, "r²SCAN": 0.16}}, "effect on the gap of 4H-SiC": {"bare, it has a deep level in the gap; with the passivant, it has a deep level in the gap": ["HSE06", "HISS", "TASK", "r²SCAN"]}, "lowest_held_charges_as_the_Fermi_level_rises_through_that_gap": {"bare": {"HSE06": ["+1", "0", "−1"], "HISS": ["+1", "0", "−1"], "TASK": ["+1", "0", "−1"], "r²SCAN": ["+1", "0", "−1"]}, "passivated": {"HSE06": ["+1", "0"], "HISS": ["+1", "0"], "TASK": ["+1", "0"], "r²SCAN": ["+1", "0"]}}, "charge_transition_levels_eV": {"bare": {"+1/0": {"HSE06": 1.41, "HISS": 1.66, "TASK": 1.07, "r²SCAN": 0.93}, "0/−1": {"HSE06": 2.77, "HISS": 3.23, "TASK": 2.63, "r²SCAN": 2.37}}, "passivated": {"+2/+1": {"HSE06": -0.29, "HISS": -0.17, "TASK": -0.54, "r²SCAN": -0.54}, "+1/0": {"HSE06": 0.58, "HISS": 0.89, "TASK": 0.28, "r²SCAN": 0.24}, "0/−1, which are never the lowest together in HSE06": {"HSE06": 3.98, "HISS": 4.44, "TASK": 3.65, "r²SCAN": 3.43}, "0/−2": {"HSE06": 3.85, "HISS": 4.29, "TASK": 3.51, "r²SCAN": 3.35}, "−1/−2, which are never the lowest together in HSE06": {"HSE06": 3.71, "HISS": 4.15, "TASK": 3.36, "r²SCAN": 3.27}}}, "agreement_of_the_functionals": {"all_give_the_reaction_with_the_elements_one_sign": true}, "bare_at_mid-gap_in_HSE06": [{"charge": "0", "net_spin_moment_mu_B": 1, "atoms": [{"atom": "Si1", "bonds_angstrom": {"N2": 1.78, "C20": 1.91, "C8": 1.935}, "bond_angles_degrees": [106.2, 108.5, 115.8], "iao_charge": 0.86, "iao_charge_in_the_clean_stack": 1.02}], "largest_move_of_a_host_atom_angstrom": {"within 5 Å": 0.01, "beyond": 0.01}, "hirshfeld_spins": {"Si1": 0.6}, "hyperfine_couplings_MHz": [{"atom": "Si1", "isotope": "Si-29", "isotropic": -722.8, "principal_values": [-861.8, -653.7, -652.9]}, {"atom": "C20", "isotope": "C-13", "isotropic": 35.4, "principal_values": [29.4, 29.8, 47.1]}, {"atom": "C8", "isotope": "C-13", "isotropic": 34.1, "principal_values": [28.0, 28.3, 46.1]}, {"atom": "Si21", "isotope": "Si-29", "isotropic": -26.0, "principal_values": [-31.3, -23.6, -23.0]}], "localised_orbitals": [{"eV": 0.82, "spin": "up", "filling": 1.0, "share_on_the_near_atoms": 0.86, "largest_shares": {"Si1": 0.5, "C20": 0.09, "C8": 0.08}}, {"eV": 3.35, "spin": "down", "filling": 0.0, "share_on_the_near_atoms": 0.79, "largest_shares": {"Si1": 0.46}}], "included_correction_for_periodic_images_eV": 0.0}], "passivated_in_HSE06": [{"charge": "+2", "net_spin_moment_mu_B": 0, "atoms": [{"atom": "P252", "bonds_angstrom": {"N2": 1.622, "C20": 1.722, "C8": 1.748}, "bond_angles_degrees": [114.3, 118.4, 121.8], "iao_charge": 1.4}], "new_bonds_angstrom": {"N2–P252": 1.62, "C8–P252": 1.75, "C20–P252": 1.72}, "largest_move_of_a_host_atom_angstrom": {"within 5 Å": 0.13, "beyond": 0.06}, "localised_orbitals": [{"eV": 0.46, "spin": "both", "filling": 0.0, "share_on_the_near_atoms": 0.84, "largest_shares": {"P252": 0.39, "C20": 0.1, "C8": 0.09, "N2": 0.08}}, {"eV": 2.58, "spin": "both", "filling": 0.0, "share_on_the_near_atoms": 0.65, "largest_shares": {"P252": 0.17, "C8": 0.08, "N2": 0.07, "C20": 0.05}}], "included_correction_for_periodic_images_eV": 0.25}, {"charge": "+1", "net_spin_moment_mu_B": 1, "atoms": [{"atom": "P252", "bonds_angstrom": {"N2": 1.684, "C20": 1.808, "C8": 1.839}, "bond_angles_degrees": [108.9, 111.2, 116.5], "iao_charge": 1.1}], "new_bonds_angstrom": {"N2–P252": 1.68, "C8–P252": 1.84, "C20–P252": 1.81}, "largest_move_of_a_host_atom_angstrom": {"within 5 Å": 0.08, "beyond": 0.04}, "hirshfeld_spins": {"P252": 0.52, "C20": 0.09, "N2": 0.08, "C8": 0.08}, "hyperfine_couplings_MHz": [{"atom": "P252", "isotope": "P-31", "isotropic": 1171.2, "principal_values": [964.5, 968.1, 1581.1]}, {"atom": "C20", "isotope": "C-13", "isotropic": 27.6, "principal_values": [16.8, 17.3, 48.8]}, {"atom": "C8", "isotope": "C-13", "isotropic": 21.4, "principal_values": [11.7, 12.0, 40.4]}, {"atom": "Si21", "isotope": "Si-29", "isotropic": -21.7, "principal_values": [-31.3, -17.1, -16.6]}], "localised_orbitals": [{"eV": 1.19, "spin": "down", "filling": 0.0, "share_on_the_near_atoms": 0.87, "largest_shares": {"P252": 0.47, "C20": 0.09, "C8": 0.08, "N2": 0.08}}], "included_correction_for_periodic_images_eV": 0.06}, {"charge": "0", "net_spin_moment_mu_B": 0, "atoms": [{"atom": "P252", "bonds_angstrom": {"N2": 1.775, "C20": 1.909, "C8": 1.945}, "bond_angles_degrees": [102.2, 103.1, 109.4], "iao_charge": 0.68}], "new_bonds_angstrom": {"N2–P252": 1.78, "C8–P252": 1.94, "C20–P252": 1.91}, "largest_move_of_a_host_atom_angstrom": {"within 5 Å": 0.07, "beyond": 0.02}, "localised_orbitals": [{"eV": 0.14, "spin": "both", "filling": 1.0, "share_on_the_near_atoms": 0.77, "largest_shares": {"P252": 0.39, "C20": 0.1, "C8": 0.09, "N2": 0.08}}], "included_correction_for_periodic_images_eV": 0.0, "near_atoms_angstrom": {"P252": [0.0, 0.0, 0.0], "N2": [0.02, 1.74, 0.34], "C20": [-0.8, -0.71, 1.58], "C8": [1.82, -0.69, 0.07], "Si11": [-1.57, 2.51, 0.14], "Si29": [-2.61, -0.08, 1.63], "Si17": [0.96, 2.4, 1.68], "Si19": [-0.78, -2.61, 1.63], "Si33": [0.06, -0.1, 3.18], "Si21": [2.71, -0.11, 1.68], "Si176": [2.94, 0.11, -1.27], "Si7": [1.75, -2.68, 0.07], "N6": [0.14, -3.34, 0.32], "O210": [-2.19, 2.23, -1.34], "C30": [-2.59, 1.81, 1.58], "O245": [0.56, -1.83, -3.09], "O213": [3.03, 1.74, -1.05]}}, {"charge": "−1", "net_spin_moment_mu_B": 1, "atoms": [{"atom": "P252", "bonds_angstrom": {"N2": 1.763, "C20": 1.9}, "bond_angles_degrees": [105.8], "iao_charge": 0.43}], "new_bonds_angstrom": {"N2–P252": 1.76, "C20–P252": 1.9}, "largest_move_of_a_host_atom_angstrom": {"within 5 Å": 0.23, "beyond": 0.11}, "hirshfeld_spins": {"P252": 0.39, "C8": 0.15}, "hyperfine_couplings_MHz": [{"atom": "P252", "isotope": "P-31", "isotropic": 478.4, "principal_values": [280.4, 299.2, 855.7]}, {"atom": "C8", "isotope": "C-13", "isotropic": 117.0, "principal_values": [101.2, 101.7, 148.2]}, {"atom": "Si11", "isotope": "Si-29", "isotropic": -11.1, "principal_values": [-15.6, -9.5, -8.3]}, {"atom": "Si7", "isotope": "Si-29", "isotropic": 9.7, "principal_values": [5.2, 11.8, 12.2]}], "localised_orbitals": [{"eV": 0.43, "spin": "up", "filling": 1.0, "share_on_the_near_atoms": 0.7, "largest_shares": {"P252": 0.25, "C8": 0.19, "C20": 0.07, "C28": 0.04}}, {"eV": 0.84, "spin": "down", "filling": 1.0, "share_on_the_near_atoms": 0.79, "largest_shares": {"C8": 0.31, "P252": 0.27, "C20": 0.05}}, {"eV": 2.9, "spin": "up", "filling": 1.0, "share_on_the_near_atoms": 0.83, "largest_shares": {"P252": 0.35, "C8": 0.19}}], "included_correction_for_periodic_images_eV": 0.1}, {"charge": "−2", "net_spin_moment_mu_B": 0, "atoms": [{"atom": "P252", "bonds_angstrom": {"N2": 1.791, "C20": 1.916}, "bond_angles_degrees": [106.0], "iao_charge": 0.2}], "new_bonds_angstrom": {"N2–P252": 1.79, "C20–P252": 1.92}, "largest_move_of_a_host_atom_angstrom": {"within 5 Å": 0.35, "beyond": 0.17}, "localised_orbitals": [{"eV": 0.81, "spin": "both", "filling": 1.0, "share_on_the_near_atoms": 0.74, "largest_shares": {"P252": 0.26, "C20": 0.15, "N2": 0.12, "N16": 0.07}}, {"eV": 1.52, "spin": "both", "filling": 1.0, "share_on_the_near_atoms": 0.69, "largest_shares": {"C8": 0.42, "P252": 0.1}}, {"eV": 3.25, "spin": "both", "filling": 1.0, "share_on_the_near_atoms": 0.79, "largest_shares": {"P252": 0.36, "C8": 0.13, "Si29": 0.06}}], "included_correction_for_periodic_images_eV": 0.34}], "higher_forms_with_the_passivant": {"charge −1": {"r²SCAN": [{"eV_higher": 0.24, "net_spin_moment_mu_B": 1, "new_bonds_angstrom": {"N2–P252": 1.8, "C8–P252": 1.94}}]}, "charge −2": {"r²SCAN": [{"eV_higher": 0.29, "net_spin_moment_mu_B": 0, "new_bonds_angstrom": {"N2–P252": 1.85, "C8–P252": 1.94, "Si176–P252": 2.42}}]}}, "run_times": ["r²SCAN relaxation in our DFT code, 14 runs (250 to 251 atoms): 35 to 240 s each on 16 vCPUs (AMD EPYC, Intel Xeon).", "search of the defect's forms with the learned potential PET-MAD, 2 runs (250 atoms): 212 to 278 s each on 16 vCPUs (Intel Xeon).", "r²SCAN single point with a search for lower states in our DFT code, 9 runs (250 to 251 atoms): 76 to 596 s each on 16 vCPUs (AMD EPYC, Intel Xeon).", "r²SCAN rough single points on the proposed forms in our DFT code, 3 runs (250 atoms): 67 to 135 s each on 16 vCPUs (Intel Xeon).", "HSE06 relaxation in our DFT code, 6 runs (250 to 251 atoms): 246 to 780 s each on 16 vCPUs (AMD EPYC, Intel Xeon).", "HSE06 single point with a search for lower states in our DFT code, 4 runs (250 to 251 atoms): 25 to 39 s each on one H200.", "HSE06 relaxation in our DFT code, 3 runs (250 atoms): 13 to 22 s each on one H200.", "HISS single point with a search for lower states in our DFT code, 4 runs (250 to 251 atoms): 39 to 83 s each on one H200.", "TASK single point with a search for lower states in our DFT code, 4 runs (250 to 251 atoms): 71 to 154 s each on 16 vCPUs (AMD EPYC).", "HSE06 single point with a search for lower states in our DFT code, 5 runs (250 atoms): 1,015 to 2,421 s each on 16 vCPUs (AMD EPYC, Intel Xeon).", "HISS single point with a search for lower states in our DFT code, 3 runs (250 atoms): 1,076 to 2,789 s each on 16 vCPUs (AMD EPYC 9755, Intel Xeon).", "HISS single point with a search for lower states in our DFT code, 2 runs (250 atoms): 44 to 54 s each on one H100.", "TASK single point with a search for lower states in our DFT code, 5 runs (250 atoms): 11 to 16 s each on one H100."]}